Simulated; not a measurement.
{"formula": "K4P2S6·4H2O", "space_group": "P2_1/c", "property": "band gap under pressure", "method": {"name": "r²SCAN, from cells of slightly less and more volume with the shape and atoms relaxed, at 0 K", "program": "dft", "known_error": "In our tests of r²SCAN on nine mostly stiff crystals without moments, the gap's dE/d ln V was on average 1.0 eV from the measured one and its dE/dP 7 meV per GPa, though a soft crystal's error per GPa can be many times that."}, "notes": ["The remaining notes are on the crystal's structure and ground state.", "The gap in r²SCAN is typically 20 to 30% too narrow, by our tests."], "caution": "Some of these results are doubtful; see the notes after them.", "structure": {"cell": {"a": 7.919, "b": 11.332, "c": 11.64, "beta": 129.11}, "sites": [["K", "4e", -0.0002, 0.2255, 0.4003], ["K", "4e", 0.4806, 0.6514, 0.5303], ["H", "4e", 0.087, 0.004, 0.9153], ["H", "4e", 0.1351, 0.0128, 0.71], ["H", "4e", 0.2312, 0.0536, 0.0765], ["H", "4e", 0.3289, 0.5132, 0.2129], ["P", "4e", 0.3583, 0.5348, 0.8865], ["O", "4e", 0.2165, 0.0517, 0.9865], ["O", "4e", 0.2669, 0.5359, 0.26], ["S", "4e", 0.1603, 0.6236, 0.9109], ["S", "4e", 0.2108, 0.1105, 0.2563], ["S", "4e", 0.4869, 0.6445, 0.8225]], "relaxed_in": "r²SCAN", "starting_structure": "a calculated one from the Materials Project"}, "values": {"gap_slope_with_pressure_meV_per_GPa": 20.5, "gap_slope_with_log_volume_eV": -0.42, "least_direct_gap_slope_with_log_volume_eV": -0.57, "hydrostatic_bulk_modulus_GPa": 20.6}, "ground_state": {"method": "r²SCAN", "program": "dft", "energy_above_hull_meV_per_atom": 7, "band_gap_eV": 3.32, "magnetic_order": "none"}, "notes_on_the_results": {"notes": ["With 2% less and more volume (steps of 0.02 in ln V), and the shape and atoms relaxed, the pressure changes by +0.43 and −0.39 GPa, which is a bulk modulus of 20.6 GPa. Each 1% of volume changes a by 0.29%, b by 0.37% and c by 0.35%, and the angles too.", "The r²SCAN gap changes by +8 meV when squeezed and by −9 meV when stretched, so dE/d ln V is −0.42 eV and dE/dP is 20.5 meV per GPa.", "The least direct gap changes by +11 meV when squeezed and by −12 meV when stretched, so its dE/d ln V is −0.57 eV and its dE/dP is 27.5 meV per GPa.", "A slope of under 1 eV in the volume is within the method's error, so even its sign is unsure."]}, "run_times": {"this_property": ["r²SCAN relaxation in a fixed cell, 7 runs (48 atoms, 48 k-points): from 22 s (1 step) to 59 s (6 steps) on 16 vCPUs (AMD EPYC), summing to 5.3 min.", "r²SCAN single point with band energies, 3 runs (48 atoms, 12 k-points, bands at 24 k-points): 14 to 17 s each on 16 vCPUs (AMD EPYC), summing to 46 s.", "Together these used 98 vCPU-minutes."]}}